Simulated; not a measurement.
{"formula": "MgO2", "space_group": "Pa-3", "property": "surface energy and band edges", "of": {"face": "(1 1 0)", "termination": "O, with Mg2O2 at 0.61 Å beneath it as cut"}, "method": {"name": "r²SCAN on a slab, with HSE06 for the band edges that are marked so", "program": "dft", "known_error": "In our tests on ten faces, ionisation energies were on average 0.4 eV off in HSE06 and 0.8 in r²SCAN, and up to 1.1 and 1.7 too low (MgO), and seven faces' affinities 0.3 and 0.4 eV off on average, and up to 0.9 and 1.2; the surface energy is untested."}, "notes": ["The band edges are the crystal's own, and leave out the face's states in the gap.", "The cut breaks 24.2 Mg–O (2.08 Å) bonds per nm², for the two new faces together.", "The slab is bare and stoichiometric. A learned potential (PET-OMat) chose its cut and starting positions, from which r²SCAN relaxed it, with its middle held. A reconstruction may have been missed.", "The remaining notes are on the crystal's structure and ground state.", "The gap in r²SCAN is typically 20 to 30% too narrow, by our tests."], "values": {"surface_energy_J_per_m2": 2.0, "ionisation_energy_eV": 6.47, "electron_affinity_eV": 1.78, "ionisation_energy_hse06_eV": 7.41, "electron_affinity_hse06_eV": 1.05, "gap_at_face_eV": 3.03, "filled_surface_states_above_valence_top_eV": 1.15, "empty_surface_states_below_conduction_bottom_eV": 0.5, "tensile_surface_stress_averaged_over_directions_N_per_m": 0.3, "outer_atoms_move_out_from_slab_middle_A": {"O": 0.0}}, "structure": {"cell": {"a": 4.834}, "sites": [["Mg", "4a", 0, 0, 0], ["O", "8c", 0.4112, 0.4112, 0.4112]], "relaxed_in": "r²SCAN", "starting_structure": "a calculated one from the Materials Project", "slab": {"atoms": 60, "thickness_A": 17.1, "surface_cell": {"a": 4.83, "b": 6.84, "gamma": 90.0}}}, "ground_state": {"method": "r²SCAN", "program": "dft", "energy_above_hull_meV_per_atom": 121, "magnetic_order": "none"}, "notes_on_the_results": {"notes": ["Another cut of this face gives 2.0 J/m²."]}, "run_times": {"this_property": ["The learned potential PET-OMat, first guess at the structure, which DFT may not use (12 atoms): 10 s on 4 vCPUs (AMD EPYC).", "The learned potential PET-OMat, screening and relaxations of candidate slabs, 3 runs (at most 128 atoms): from 71 s (1 face) to 3.5 min (9 faces) on 16 vCPUs, summing to 6.8 min.", "r²SCAN relaxation in a fixed cell, 8 runs (cell with vacuum): from 27 s (36 atoms, 16 k-points, 4 steps) to 8.0 min (96 atoms, 8 k-points, 5 steps) on 16 vCPUs (AMD EPYC), summing to 17 min.", "r²SCAN single point, 9 runs: from 3 s (12 atoms, 120 k-points) to 30 s (36 atoms, 9 k-points, cell with vacuum) on 4 vCPUs (AMD EPYC), summing to 2.4 min.", "r²SCAN single point, 7 runs (cell with vacuum): from 23 s (60 atoms, 15 k-points) to 71 s (96 atoms, 10 k-points) on 16 vCPUs, summing to 4.5 min.", "r²SCAN single point with band energies, 4 runs (cell with vacuum): from 73 s (60 atoms, 25 k-points, bands at 28 k-points) to 4.2 min (96 atoms, 10 k-points, bands at 18 k-points) on 16 vCPUs (AMD EPYC), summing to 8.1 min.", "r²SCAN single point with band energies (12 atoms, 54 k-points, bands at 1 k-point): 1 s on 4 vCPUs (AMD EPYC).", "HSE06 single point with band energies (12 atoms, 54 k-points, bands at 2 k-points): 13 s on 16 vCPUs (AMD EPYC).", "HSE06 single point, 4 runs (cell with vacuum): from 66 s (36 atoms, 9 k-points) to 7.1 min (60 atoms, 6 k-points) on 16 vCPUs (AMD EPYC), summing to 11 min.", "Together these used 13 vCPU-hours.", "These runs were for 4 cuts of its faces together."]}}